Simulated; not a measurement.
{"formula": "K3Cu2MgF9", "space_group": "P4/mmm", "property": "relaxed structure and formation energy", "method": {"name": "r²SCAN", "program": "dft", "known_error": "On oxides and halides in our tests, it missed measured formation enthalpies by 0.07 eV per atom and volumes by 1% on average. Its competing phases and elements may have used any of our builds. Put on one zero, their energies agreed within 0.13 meV per atom in nine of ten, but about one magnetic run in fifty ended in another state."}, "notes": ["A learned potential took the relaxation's first steps, and DFT finished it. No distortion of lower symmetry was looked for, except any that an order of spins or orbitals brings, so the crystal may be unstable against one.", "The hull is built from a list of measured and predicted phases of these elements, in the same method. Most of those were relaxed by a learned potential and then loosely by DFT, which in a few left the potential's cell as it was.", "In our tests the cohesive energies of 22 transition metals missed by 0.4 eV per atom on average, and a compound carries its elements' errors in proportion.", "The states at the Fermi level are averaged over about 0.1 eV.", "A label such as K1 counts that element's sites, in the structure's order.", "The formation energy is relative to bcc K, fcc Cu, hcp Mg and F₂ molecules.", "Our list of phases has no other structure of this formula, so none was compared.", "The relaxed crystal is itself among the listed phases, one from the Materials Project.", "Without a U, r²SCAN can turn an insulating oxide or halide with moments into a metal.", "r²SCAN can give a metal moments that are too large, or that the real one lacks, and can choose the wrong order."], "caution": "Some of these results are doubtful; see the notes after them.", "structure": {"cell": {"a": 3.995, "c": 12.038}, "sites": [["K", "1a", 0, 0, 0], ["K", "2g", 0, 0, 0.3324], ["Cu", "2h", 0.5, 0.5, 0.1667], ["Mg", "1d", 0.5, 0.5, 0.5], ["F", "1c", 0.5, 0.5, 0], ["F", "2e", 0, 0.5, 0.5], ["F", "2h", 0.5, 0.5, 0.3351], ["F", "4i", 0, 0.5, 0.1661]], "relaxed_in": "r²SCAN", "before_relaxation": {"source": "a calculated one from the Materials Project", "space_group": "P4/mmm", "cell": {"a": 4.065, "c": 12.231}, "sites": [["K", "1a", 0, 0, 0], ["K", "2g", 0, 0, 0.3324], ["Cu", "2h", 0.5, 0.5, 0.1666], ["Mg", "1d", 0.5, 0.5, 0.5], ["F", "1c", 0.5, 0.5, 0], ["F", "2e", 0, 0.5, 0.5], ["F", "2h", 0.5, 0.5, 0.335], ["F", "4i", 0, 0.5, 0.1664]]}}, "values": {"formation_energy_eV_per_atom": -2.767, "energy_above_hull_meV_per_atom": 18, "cohesive_energy_eV_per_atom": 4.1, "band_gap_eV": 0.0, "states_at_fermi_level_per_eV_per_atom": 0.11, "unenhanced_sommerfeld_coefficient_mJ_per_K2_per_mol_of_atoms": 0.25, "density_g_per_cm3": 3.8, "volume_Å3_per_atom": 12.81, "magnetic_order": "ferromagnetic", "kind_of_order_is_decided_in_this_method": false, "net_moment_μB_per_formula_unit": 2.0, "dimensions_of_bonding": 3, "is_polar": false, "nearest_neighbours_Å": {"Mg–F": 1.99, "Cu–F": 2.0, "K–F": 2.82}, "neighbours": {"K1 and K2": "12 F at 2.82 to 2.84 Å [KF₁₂ cuboctahedron]", "Cu": "6 F (4 at 2.00, 1 at 2.01 and 1 at 2.03 Å) [CuF₆ octahedron]", "Mg": "6 F (2 at 1.99 and 4 at 2.00 Å) [MgF₆ octahedron]", "F1 and F4": "2 Cu at 2.00 to 2.01 Å (180° apart) and 4 K at 2.82 to 2.83 Å", "F2": "2 Mg at 2.00 Å (180° apart) and 4 K at 2.84 Å", "F3": "1 Mg at 1.99 Å, 1 Cu at 2.03 Å and 4 K at 2.82 Å"}, "shortest_distances_of_other_pairs_Å": {"K–Cu": 3.46, "K–Mg": 3.47, "K–K": 3.99, "Cu–Cu": 3.99, "Mg–Mg": 3.99}, "lowest_mixture_of_other_formulas": [{"formula": "KCuF3", "space_group": "I4/mcm", "share_of_atoms": 0.667, "formation_energy_eV_per_atom": -2.39, "structure_is_from": "the Materials Project"}, {"formula": "KMgF3", "space_group": "Pm-3m", "share_of_atoms": 0.333, "formation_energy_eV_per_atom": -3.577, "structure_is_from": "the Materials Project"}], "energy_above_that_mixture_meV_per_atom": 18}, "notes_on_the_results": {"notes": ["Through its 6 F, Cu shares corners with 5 Cu (Cu–F–Cu 180°) and 1 Mg. Through its 6 F, Mg shares corners with 2 Cu and 4 Mg (Mg–F–Mg 180°). That count leaves out K.", "The magnetic order is undecided, since the lowest states are too close to rank with confidence.", "The Cu ions lie on a symmetry axis and, by a rough count from the net moment, may have their d level partly filled, and no run started from a Jahn–Teller distortion that alternates from ion to ion. So r²SCAN could have missed a gap that needs such a distortion, or an order of the orbitals or charges.", "Its Fermi level lies about 1.2 eV below a gap of about 3.0 eV, with 2 holes between them for every 15 atoms."]}, "run_times": {"relaxation_and_ground_state": ["The learned potential PET-MAD, first guess at the structure, which DFT may not use (15 atoms): 13 s on 4 vCPUs (AMD EPYC).", "r²SCAN single point, 9 runs: from 14 s (15 atoms, 100 k-points, light settings) to 42 s (30 atoms, 50 k-points, spin-polarised, light settings) on 4 vCPUs (Intel Xeon), summing to 3.5 min.", "r²SCAN single point, 12 runs (spin-polarised): from 5 s (30 atoms, 75 k-points, light settings) to 50 s (60 atoms, 32 k-points, light settings) on 16 vCPUs, summing to 3.4 min.", "r²SCAN relaxation (15 atoms, 196 k-points, spin-polarised, 5 steps): 20 s on 16 vCPUs (Intel Xeon).", "r²SCAN single point with band energies, 2 runs (15 atoms, 484 k-points, spin-polarised): 8 s (bands at 6 k-points) and 32 s (bands at 126 k-points) on 16 vCPUs.", "Together these used 85 vCPU-minutes."]}}